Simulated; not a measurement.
{"material": "amorphous Zr₆₂Si₂₆Ti₁₂", "nominal_atomic_percent": {"Si": 26.0, "Ti": 12.0, "Zr": 62.0}, "how_its_cells_were_made": "The learned potential PET-MAD-S 1.6 cooled 6 melts of about 100 atoms (starting temperature 2400 to 2600 K) at 26 to 29 K/ps, with its pressure corrected to DFT's, to 45% of their starting temperature, and then to 300 K in a few ps. VASP, in r²SCAN at one k-point, without spin, then relaxed each glass's atoms and volume at 0 K. So fast a quench leaves more disorder than a real glass has, and the composition may really crystallise or unmix.", "cell": "Number 6 of 6. One cell's values scatter about the glass's.", "atoms_in_the_cell": {"Si": 26, "Ti": 12, "Zr": 62}, "structure": {"method": "A learned potential's quench, relaxed in r²SCAN by VASP.", "cubic_cell_side_angstrom": 12.608, "positions_angstrom": {"Si": [[2.93, 12.02, 10.13], [11.89, 10.79, 11.31], [3.6, 5.26, 11.09], [1.17, 3.65, 2.42], [1.87, 10.38, 6.99], [11.19, 1.03, 3.39], [4.24, 8.15, 9.6], [6.72, 4.99, 0.42], [9.48, 7.84, 10.51], [0.42, 3.55, 10.38], [6.91, 9.22, 0.07], [7.44, 10.1, 8.06], [2.88, 0.43, 4.67], [1.03, 8.9, 1.59], [10.82, 11.97, 7.04], [0.17, 1.11, 7.14], [11.63, 4.4, 5.6], [7.72, 11.68, 2.87], [11.14, 9.74, 4.15], [7.88, 2.78, 6.52], [0.43, 5.45, 11.91], [2.5, 5.1, 7.26], [5.66, 8.43, 4.28], [7.43, 1.44, 11.68], [9.11, 6.3, 2.96], [10.91, 5.57, 0.52]], "Ti": [[0.32, 3.62, 7.71], [6.98, 8.61, 10.15], [9.0, 4.53, 4.97], [4.64, 5.74, 8.75], [7.03, 5.23, 7.17], [9.7, 11.85, 4.51], [6.37, 6.54, 2.59], [12.09, 9.45, 6.72], [9.96, 4.53, 7.58], [12.58, 6.28, 7.14], [3.3, 2.29, 2.8], [8.14, 4.04, 2.33]], "Zr": [[5.44, 0.73, 6.13], [10.51, 1.96, 5.99], [1.05, 8.71, 4.37], [7.57, 5.68, 10.06], [9.27, 9.65, 6.16], [8.14, 1.6, 4.08], [0.87, 0.95, 11.22], [9.11, 7.37, 7.84], [11.79, 8.11, 9.07], [6.03, 3.6, 4.39], [0.77, 6.2, 1.81], [8.44, 9.07, 2.91], [2.73, 0.39, 7.46], [11.03, 3.98, 2.98], [8.15, 2.55, 9.31], [8.25, 0.07, 7.44], [4.58, 10.15, 11.44], [6.8, 10.77, 5.32], [5.33, 0.72, 9.81], [8.57, 6.95, 0.26], [9.94, 10.42, 9.26], [2.48, 7.5, 12.16], [9.45, 10.06, 12.48], [10.11, 0.33, 11.32], [12.02, 8.05, 11.95], [7.72, 7.02, 5.17], [4.0, 5.02, 1.84], [3.73, 0.63, 0.11], [2.93, 3.03, 9.41], [2.44, 11.19, 2.6], [1.44, 5.34, 4.69], [11.8, 11.06, 1.71], [9.18, 0.96, 1.41], [0.26, 11.83, 5.07], [3.82, 10.43, 5.08], [1.83, 9.45, 9.73], [2.69, 7.82, 7.16], [6.61, 11.92, 0.46], [3.39, 7.84, 2.66], [0.94, 1.01, 1.73], [10.96, 7.03, 4.95], [6.02, 2.5, 1.32], [0.25, 11.72, 8.86], [11.12, 1.9, 9.2], [4.55, 6.05, 5.41], [7.45, 11.53, 10.41], [5.27, 0.28, 3.18], [4.68, 10.63, 8.2], [5.39, 7.06, 12.14], [5.44, 3.06, 7.9], [5.6, 3.52, 10.99], [11.06, 7.95, 2.09], [5.29, 10.01, 2.14], [5.93, 8.05, 7.21], [11.76, 2.97, 0.21], [1.5, 6.08, 9.56], [8.93, 3.64, 12.14], [1.75, 10.78, 12.35], [10.85, 5.32, 10.21], [2.29, 3.4, 12.55], [0.76, 2.23, 4.74], [3.37, 2.99, 5.75]]}}, "density": {"method": "The volume that VASP's r²SCAN gave after the learned potential's quench.", "known_error": "Against 31 measured amorphous metals it was 3% high on average, and its root-mean-square error in a change was 9%.", "g_per_cm3": 5.77}, "resistivity": {"method": "Calculated by the Kubo–Greenwood formula, in r²SCAN without spin, by our plane-wave PAW DFT code, at 500 eV on a shifted 3×3×3 mesh. The formula's delta function is broadened to a half-width of 0.1 eV at 1/e of its height. The conductivity is averaged over the axes. The structure is VASP's relaxed one, with no thermal motion, so the temperature enters only by the Fermi function. Spin–orbit coupling, localisation beyond the cell, and a real sample's impurities, voids and surfaces are left out.", "known_error": "It narrowly missed our bar on 93 measured amorphous metals with under 40% of Mn, Fe and Co. It was about 10% low on average, and the root-mean-square error of the logarithm was 26% (32% among films), against 53% for one constant. By a split made afterwards, the 71 that are based on transition metals give 21% against 28%, with 83% of clearly different pairs in the right order, where our bar is 85%. All ten that measure over 300 µΩ cm came out at 0.4 to 0.7 of that. Only one of the 93 held nitrogen, and none was a boride or phosphide of an early transition metal.", "at_300_k_microohm_cm": 190.0, "at_other_broadenings_microohm_cm": {"0.05 eV": 195.0, "0.2 eV": 185.0, "0.4 eV": 178.0}, "notes_on_the_results": {"cautions": ["Among the checked alloys that were calculated at 100 to 200 µΩ cm, one constant did as well as this method (22%), so a small difference from another such alloy may not be real."]}}, "density_of_states": {"method": "Our sums over the same levels, in r²SCAN without spin, by our plane-wave PAW DFT code, each broadened by exp(−x²/s²) with s = 0.15 eV, and counting both spins.", "known_error": "It wasn't checked against measurements. A measured Sommerfeld coefficient is larger than the bare one, by the electrons' coupling to vibrations and spins.", "at_the_fermi_level_per_ev_and_atom": 0.88}, "run_times": ["r²SCAN ground state and Kubo–Greenwood sums in our DFT code (100 atoms): 226 s on 16 vCPUs (AMD EPYC)."]}